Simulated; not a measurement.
{"formula": "Sr2CaPt2", "space_group": "Immm", "property": "relaxed structure and formation energy", "method": {"name": "r²SCAN", "program": "our DFT code", "known_error": "On alloys and other crystals with few anions or none in our tests, it missed measured formation enthalpies by 0.05 eV per atom and volumes by 1.5% on average. Its competing phases and elements may have used any of our builds. Put on one zero, their energies agreed within 0.13 meV per atom in nine of ten, but about one magnetic run in fifty ended in another state."}, "notes": ["A learned potential took the relaxation's first steps, and DFT finished it. No distortion of lower symmetry was looked for, except any that an order of spins or orbitals brings, so the crystal may be unstable against one.", "The values with spin–orbit coupling rest on a further run, with no atom moved. All the others leave it out. In our tests on six compounds, our DFT code and VASP differed by 0.01 eV per atom on average in the coupling's effect on the formation energy.", "The hull is built from a list of measured and predicted phases of these elements, in the same method. Most of those were relaxed by a learned potential and then loosely by DFT, which in a few left the potential's cell as it was.", "In our tests the cohesive energies of 22 transition metals missed by 0.4 eV per atom on average, and a compound carries its elements' errors in proportion.", "The states at the Fermi level are averaged over about 0.1 eV.", "The formation energy is relative to fcc Sr (ferromagnetic in r²SCAN, unlike the real metal; the moments lower that metal by about 8 meV per Sr atom), fcc Ca and fcc Pt.", "Our list of phases has no other structure of this formula, so none was compared."], "values": {"formation_energy_eV_per_atom": -0.792, "energy_above_hull_meV_per_atom": 53, "cohesive_energy_eV_per_atom": 4.2, "band_gap_eV": 0.0, "states_at_fermi_level_per_eV_per_atom": 0.37, "unenhanced_sommerfeld_coefficient_mJ_per_K2_per_mol_of_atoms": 0.87, "density_g_per_cm3": 7.23, "volume_Å3_per_atom": 27.79, "magnetic_order": "none", "formation_energy_with_spin_orbit_eV_per_atom": -0.748, "band_gap_with_spin_orbit_eV": 0.0, "states_at_fermi_level_with_spin_orbit_per_eV_per_atom": 0.38, "dimensions_of_bonding": 3, "is_polar": false, "nearest_neighbours_Å": {"Pt–Pt": 2.73, "Ca–Pt": 2.95, "Sr–Pt": 3.19}, "neighbours": {"Sr": "6 Pt (4 at 3.19 and 2 at 3.49 Å), 4 Ca (2 at 3.60 and 2 at 3.85 Å) and 5 Sr (1 at 3.75 and 4 at 4.12 Å)", "Ca": "4 Pt at 2.95 Å and 8 Sr (4 at 3.60 and 4 at 3.85 Å)", "Pt": "1 Pt at 2.73 Å, 2 Ca at 2.95 Å and 6 Sr (4 at 3.19 and 2 at 3.49 Å)"}, "lowest_mixture_of_other_formulas": [{"formula": "Sr3Pt2", "space_group": "R-3", "share_of_atoms": 0.4, "formation_energy_eV_per_atom": -0.808, "structure_is_from": "the Materials Project"}, {"formula": "Sr2Ca3Pt4", "space_group": "P2_1/c", "share_of_atoms": 0.36, "formation_energy_eV_per_atom": -0.931, "structure_is_from": "Alexandria"}, {"formula": "SrCaPt", "space_group": "Pnma", "share_of_atoms": 0.24, "formation_energy_eV_per_atom": -0.775, "structure_is_by_analogy": true}], "energy_above_that_mixture_meV_per_atom": 53}, "structure": {"cell": {"a": 4.364, "b": 6.715, "c": 9.483}, "sites": [["Sr", "4i", 0, 0, 0.3021], ["Ca", "2b", 0, 0.5, 0.5], ["Pt", "4g", 0, 0.2964, 0]], "relaxed_in": "r²SCAN", "before_relaxation": {"source": "a calculated one from the Alexandria database", "space_group": "Immm", "cell": {"a": 4.353, "b": 6.801, "c": 9.566}, "sites": [["Sr", "4i", 0, 0, 0.3028], ["Ca", "2b", 0, 0.5, 0.5], ["Pt", "4g", 0, 0.2954, 0]]}}, "notes_on_the_results": {"notes": ["No lower state came from starting with parallel spins."]}, "run_times": {"relaxation_and_ground_state": ["The learned potential PET-MAD, first guess at the structure, which DFT may not use (5 atoms): 9 s on 4 vCPUs (Intel Xeon).", "Our DFT code, r²SCAN single point, 5 runs (5 atoms): from 9 s (256 k-points, light settings) to 17 s (256 k-points, spin-polarised, light settings) on 4 vCPUs, summing to 62 s.", "Our DFT code, r²SCAN relaxation (5 atoms, 288 k-points, 5 steps): 11 s on 4 vCPUs (AMD EPYC).", "Our DFT code, r²SCAN single point with band energies (5 atoms, 360 k-points, bands at 244 k-points): 17 s on 4 vCPUs (AMD EPYC).", "Our DFT code, r²SCAN single point with density of states (5 atoms, 135 k-points, 1,080-point k-mesh for the density of states): 12 s on 4 vCPUs (AMD EPYC).", "Our DFT code, r²SCAN+SOC single point with density of states (5 atoms, 135 k-points, 1,080-point k-mesh for the density of states): 27 s on 16 vCPUs (AMD EPYC).", "Together these used 15 vCPU-minutes."]}}